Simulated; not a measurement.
{"formula": "SrHfS3", "space_group": "Pnma", "property": "spin–orbit splittings at the band edges", "method": {"name": "r²SCAN with spin–orbit coupling", "program": "dft", "known_error": "In our tests on 11 semiconductors with no atom heavier than tellurium, r²SCAN's split-off energies were typically 5% under the measured ones (in Carrier and Wei, arXiv:cond-mat/0403409), while its gaps are usually too narrow, and its spin splittings have had only one test against measurement (Sakano et al., arXiv:1205.3005)."}, "notes": ["The bands, and so the gap, were made self-consistent with spin–orbit coupling, with no atom moved.", "The crystal has an inversion, which with time reversal keeps every level twofold, so no band's spins are split.", "The remaining notes are on the crystal's structure and ground state.", "A crystal with this formula and space group has been made, but this one began from another, predicted structure, and needn't have the same arrangement of atoms."], "structure": {"cell": {"a": 8.609, "b": 3.805, "c": 13.92}, "sites": [["Sr", "4c", 0.0616, 0.25, 0.1795], ["Hf", "4c", 0.3287, 0.25, 0.944], ["S", "4c", 0.2104, 0.25, 0.7853], ["S", "4c", 0.3354, 0.25, 0.5134], ["S", "4c", 0.4855, 0.25, 0.1048]], "relaxed_in": "r²SCAN", "starting_structure": "a calculated one from the Open Quantum Materials Database"}, "values": {"r²SCAN_gap_without_the_coupling_eV": 1.02, "r²SCAN_gap_with_the_coupling_eV": 1.02, "valence_top_at": "Γ", "conduction_bottom_at": "Γ", "valence_spin_splitting_meV": 0, "valence_spin_splitting_coefficient_α_eV_Å": 0, "conduction_spin_splitting_meV": 0, "conduction_spin_splitting_coefficient_α_eV_Å": 0}, "ground_state": {"method": "r²SCAN", "program": "dft", "energy_above_hull_meV_per_atom": 0, "magnetic_order": "none"}, "notes_on_the_results": {"notes": ["Without the coupling, neither edge is a threefold level that lies clear of the other bands, so no split-off energy is given.", "The remaining notes are on the crystal's structure and ground state.", "At its size, the gap in r²SCAN is typically 20 to 40% too narrow, by our tests, and can be under half the real one."]}, "run_times": {"this_property": ["r²SCAN+SOC single point with band energies (20 atoms, 20 k-points, with a search for the band edges over many further k-points): 19 s on 16 vCPUs (AMD EPYC)."]}}